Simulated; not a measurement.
{"material": "amorphous SiO₂/largely crystalline HfO₂ with an oxide layer of C, at 3.6×10¹⁴ cations/cm²", "family": "thinner and thicker dipole layers between amorphous silica and largely crystalline hafnia", "design": {"dopant": "C", "codopant": null, "share": 50, "cations": 4}, "added_cations_1e14_per_cm2": {"C": 3.63}, "method": "Learned potentials made this structure. NEP89 quenched the two films, and PET-MAD relaxed them, and then, with every mass set to 25 u, melted the middle of the stack at 5000 K, held it at 3200 K for 4.5 ps, cooled it to 1400 K in 9 ps and then to 100 K, and relaxed it. r²SCAN at 500 eV (PAW, Γ point, dipole correction) then relaxed it for up to 12 steps, towards 0.12 eV/Å. Atoms tagged 0 stayed where the potentials put them, and those tagged 2 moved as one body. The undoped stacks' and crystalline oxides' values were calculated beforehand in the DFT code, with the same PAW files. A threshold shift is the vacuum step of a blank, which is the same stack with a layer of HfO₂, less this stack's. In trials with C alone, at eight cations a cell, no chain of bonds joined the silica to the hafnia in 12 of 16 cells. The shift of such a cell is that of two separate faces with the oxide between them, and not of a bonded gate stack. About half of the carbon was free CO₂. The blank's layer has as many cations as this one. What HSE06 adds to the blank is taken from a blank with eight. No cell was tested for whether bonds still join the silica to the hafnia.", "check_against_measurements": "At this dose the method failed its check. With La, Al and Y, mean shifts from the blank were 0.165 V off, where predicting no shift gives 0.166, though the three came out in the measured order. From the stack with no layer, which wasn't the check's zero, they were 0.05 V off. The measured values were interpolated or scaled from other doses, and the other elements and quantities are unchecked at this one. No measured shift was compared for C.", "limits": "There is no silicon channel, gate metal or fixed charge, and the layer was put at the interface by hand. The potentials have no explicit long-range electrostatics. PET-MAD's energies favour large dipoles more than r²SCAN's do, so it probably exaggerates differences between layers. The slab's free faces can set its gap. The melt's height is fixed by an assumed volume for each oxide, which the added thickness mostly repeats.", "note": "This is one small glass. Its step scatters from glass to glass by 0.6 to 1.2 V, depending on the layer, so only the mean of many is a prediction. A state's shares are as the DFT code divides it among the atoms, and another division would give other shares.", "zero_of_the_shifts": "The blank only adds HfO₂ to HfO₂, which should shift nothing, yet its vacuum step lies 0.21 ± 0.05 V from that of the stack with no layer, for an unknown cause. So the zero of these shifts is unsure by about that much, and those from the blank were mostly more negative than the measured ones.", "r2SCAN": {"vacuum_step_hafnia_less_silica_eV": -3.186, "slab_gap_eV": 0.918, "highest_filled_state_shares": {"Si": 0.07, "O": 0.93, "Hf": 0.0, "C": 0.0}, "lowest_empty_state_shares": {"Si": 0.0, "O": 0.39, "Hf": 0.6, "C": 0.0}, "threshold_shift_V": 1.785, "largest_force_left_eV_per_angstrom": 5.673, "dopants": {"C": {"effective_coordination_number": 2.85, "oxygen_bond_angstrom": 1.271, "share_of_its_oxygens_on_Si": 0.17, "share_of_its_oxygens_on_Hf": 0.75}}, "Si_O_Si_bridges": 45, "oxygens_on_one_Si": 6, "O_O_bonds": 0}, "structure_from_the_learned_potentials": {"cell_angstrom": [10.5, 10.5, 29.0], "elements": "Si O O Si Si Si Si O O Si Si O Si O O O O O O Si O O Si O O O O Si O Si O Si O O O O O O Si O O O Si O Si O Si Si O Si O Si Si O O Si O O O O O O O Si O Si O O O O O O O O O Hf Hf Hf O O O Hf O Hf O Hf O Hf Hf Hf O O O Hf O O Hf Hf O O Hf Hf O O O Hf O O Hf O O Hf O O O O O Hf Hf O O Hf O O Hf O O Hf Hf O O O O O O O O O O O Hf O O O O O O C C C O O O O C O", "tags": "000110000011010101110110011001011111011101001111100011011110010010101010121212222212222122112112112121211122111211212122112212222111211211211122111111111111", "positions_angstrom": [[0.76, 0.581, 6.175], [4.452, 4.374, 8.341], [8.65, 3.185, 7.064], [3.908, 3.876, 14.086], [10.028, 5.112, 10.592], [4.683, 7.5, 6.874], [5.706, 1.906, 6.267], [0.191, 9.733, 6.882], [2.17, 0.05, 5.522], [8.631, 1.666, 6.475], [6.287, 7.475, 10.882], [4.708, 7.598, 10.629], [9.533, 9.768, 8.024], [10.351, 4.972, 13.83], [4.379, 6.017, 6.262], [0.744, 4.403, 11.414], [1.183, 1.844, 7.1], [0.603, 0.71, 11.74], [8.824, 5.194, 11.703], [4.71, 0.952, 13.235], [5.341, 3.475, 6.003], [3.633, 1.169, 9.826], [6.118, 5.802, 13.49], [3.704, 10.429, 7.777], [3.813, 7.754, 8.23], [6.024, 0.868, 12.238], [10.483, 6.636, 10.262], [9.352, 4.511, 7.668], [2.787, 3.875, 6.364], [1.196, 5.048, 12.838], [4.206, 8.718, 5.884], [8.921, 5.505, 13.274], [10.276, 9.99, 9.435], [7.538, 5.126, 14.037], [4.856, 10.148, 14.222], [5.936, 10.483, 9.721], [7.197, 1.58, 5.725], [6.778, 8.866, 11.544], [3.287, 4.222, 9.513], [6.495, 6.433, 12.082], [8.646, 0.603, 7.717], [3.459, 3.379, 10.916], [1.56, 3.396, 7.312], [2.054, 3.38, 8.857], [3.403, 7.315, 9.734], [2.414, 4.206, 13.471], [0.874, 7.597, 11.238], [2.868, 1.832, 11.047], [2.156, 8.138, 10.391], [7.62, 7.162, 8.023], [9.89, 1.242, 5.482], [4.726, 0.668, 8.808], [6.787, 10.431, 11.121], [3.341, 0.981, 12.349], [8.622, 8.436, 8.02], [9.976, 10.231, 10.99], [7.112, 6.973, 9.574], [1.211, 1.756, 10.895], [5.563, 6.916, 14.592], [9.582, 4.357, 9.264], [0.354, 4.46, 7.032], [10.393, 8.816, 11.727], [4.675, 0.869, 5.548], [4.265, 4.461, 6.717], [8.412, 0.247, 11.121], [3.661, 10.243, 6.152], [2.955, 5.76, 9.882], [8.454, 5.859, 7.439], [1.379, 6.665, 12.522], [5.608, 1.663, 7.884], [4.984, 4.719, 13.213], [6.298, 7.531, 7.136], [9.707, 5.159, 19.863], [6.586, 1.618, 23.516], [0.698, 7.112, 18.174], [5.148, 1.617, 21.99], [2.522, 6.948, 19.632], [10.403, 5.113, 21.986], [6.26, 10.366, 21.703], [9.03, 5.112, 23.454], [3.734, 6.873, 21.511], [10.398, 1.617, 21.987], [4.698, 0.172, 17.516], [5.145, 8.619, 21.996], [3.732, 10.37, 21.508], [7.733, 10.366, 23.088], [8.992, 3.357, 21.503], [9.341, 3.211, 19.322], [7.736, 6.865, 23.088], [7.736, 3.362, 23.086], [0.602, 3.249, 18.469], [9.45, 10.272, 18.027], [3.774, 8.622, 23.468], [0.799, 10.303, 18.952], [7.857, 4.016, 17.96], [8.986, 6.867, 21.504], [3.909, 10.403, 19.406], [8.31, 10.479, 19.524], [1.334, 8.618, 23.515], [7.644, 1.874, 19.313], [2.483, 6.867, 23.093], [5.783, 3.207, 18.944], [6.269, 3.366, 21.695], [1.519, 1.39, 14.83], [5.893, 2.045, 17.187], [2.315, 3.284, 19.488], [1.019, 3.365, 21.695], [6.591, 5.113, 23.516], [6.024, 8.954, 15.3], [5.028, 8.651, 19.857], [5.062, 1.549, 19.901], [2.485, 3.365, 23.089], [5.667, 7.894, 16.978], [10.114, 1.35, 19.925], [1.012, 6.867, 21.702], [2.744, 7.28, 15.83], [1.01, 10.368, 21.702], [9.361, 7.046, 19.317], [2.481, 10.368, 23.092], [9.026, 8.617, 23.458], [5.865, 5.206, 19.768], [1.094, 8.081, 16.437], [3.776, 1.618, 23.464], [3.741, 3.364, 21.507], [4.341, 6.266, 16.315], [6.261, 6.868, 21.705], [1.339, 5.114, 23.515], [10.397, 8.618, 21.988], [5.152, 5.114, 21.991], [6.179, 5.137, 17.121], [3.923, 3.565, 18.464], [7.669, 8.327, 19.338], [8.982, 10.368, 21.501], [7.935, 6.27, 17.851], [2.311, 1.157, 19.359], [6.586, 8.616, 23.518], [10.244, 8.756, 19.954], [7.953, 8.709, 14.746], [1.333, 1.62, 23.517], [1.988, 5.155, 20.041], [5.981, 7.16, 18.934], [2.367, 9.003, 19.529], [3.78, 5.116, 23.46], [9.026, 1.612, 23.461], [9.807, 7.725, 15.447], [3.919, 4.511, 15.567], [3.939, 6.573, 18.327], [1.355, 0.275, 14.643], [5.723, 0.811, 17.032], [8.904, 7.873, 14.575], [8.92, 7.189, 13.478], [1.182, 9.624, 14.471], [6.591, 0.113, 16.376], [1.48, 9.805, 17.149], [7.357, 5.139, 17.596], [4.496, 2.348, 14.079]]}, "structure_after_r2SCAN": {"cell_angstrom": [10.5, 10.5, 29.0], "elements": "Si O O Si Si Si Si O O Si Si O Si O O O O O O Si O O Si O O O O Si O Si O Si O O O O O O Si O O O Si O Si O Si Si O Si O Si Si O O Si O O O O O O O Si O Si O O O O O O O O O Hf Hf Hf O O O Hf O Hf O Hf O Hf Hf Hf O O O Hf O O Hf Hf O O Hf Hf O O O Hf O O Hf O O Hf O O O O O Hf Hf O O Hf O O Hf O O Hf Hf O O O O O O O O O O O Hf O O O O O O C C C O O O O C O", "tags": "000110000011010101110110011001011111011101001111100011011110010010101010121212222212222122112112112121211122111211212122112212222111211211211122111111111111", "positions_angstrom": [[0.76, 0.581, 6.175], [4.452, 4.374, 8.341], [8.65, 3.185, 7.064], [3.927, 3.946, 13.979], [10.088, 5.045, 10.584], [4.683, 7.5, 6.874], [5.706, 1.906, 6.267], [0.191, 9.733, 6.882], [2.17, 0.05, 5.522], [8.631, 1.666, 6.475], [6.243, 7.483, 10.867], [4.667, 7.485, 10.64], [9.533, 9.768, 8.024], [10.367, 4.977, 13.857], [4.379, 6.017, 6.262], [0.751, 4.308, 11.434], [1.183, 1.844, 7.1], [-0.177, 0.454, 12.533], [8.895, 5.211, 11.694], [4.572, 1.059, 13.107], [5.341, 3.475, 6.003], [3.826, 1.303, 9.887], [6.188, 5.774, 13.321], [3.704, 10.429, 7.777], [3.813, 7.754, 8.23], [5.935, 0.912, 12.171], [10.595, 6.518, 10.154], [9.352, 4.511, 7.668], [2.787, 3.875, 6.364], [1.183, 5.012, 12.822], [4.206, 8.718, 5.884], [8.958, 5.491, 13.262], [10.174, 10.002, 9.508], [7.549, 5.09, 13.973], [4.682, 10.212, 14.065], [5.889, 10.324, 9.667], [7.197, 1.58, 5.725], [6.513, 8.855, 11.741], [3.277, 4.208, 9.522], [6.612, 6.326, 11.908], [8.646, 0.603, 7.717], [3.38, 3.415, 10.936], [1.56, 3.396, 7.312], [2.054, 3.38, 8.857], [3.373, 7.291, 9.711], [2.416, 4.235, 13.483], [0.874, 7.529, 11.16], [2.663, 1.836, 10.911], [2.156, 8.141, 10.374], [7.62, 7.162, 8.023], [9.89, 1.242, 5.482], [4.726, 0.668, 8.808], [6.65, 10.38, 11.108], [3.223, 1.08, 12.296], [8.622, 8.436, 8.02], [9.855, 10.15, 11.108], [7.116, 7.087, 9.573], [1.201, 1.508, 10.672], [5.678, 7.06, 14.289], [9.582, 4.357, 9.264], [0.354, 4.46, 7.032], [10.28, 8.621, 11.606], [4.675, 0.869, 5.548], [4.265, 4.461, 6.717], [8.252, 0.072, 11.063], [3.661, 10.243, 6.152], [2.898, 5.756, 9.818], [8.454, 5.859, 7.439], [1.368, 6.62, 12.477], [5.608, 1.663, 7.884], [5.012, 4.738, 13.07], [6.298, 7.531, 7.136], [9.933, 5.806, 19.325], [6.806, 2.25, 22.977], [0.886, 7.791, 17.621], [5.368, 2.248, 21.451], [2.545, 7.571, 18.972], [10.624, 5.744, 21.447], [6.481, 10.997, 21.164], [9.251, 5.742, 22.915], [3.955, 7.504, 20.971], [10.618, 2.248, 21.448], [4.913, 0.716, 17.023], [5.366, 9.25, 21.456], [3.953, 11.002, 20.968], [7.954, 10.997, 22.549], [9.213, 3.988, 20.963], [9.599, 3.843, 18.771], [7.956, 7.496, 22.549], [7.957, 3.993, 22.547], [0.861, 3.889, 17.972], [9.677, 10.924, 17.468], [3.995, 9.254, 22.929], [1.049, 10.9, 18.333], [8.156, 4.591, 17.408], [9.206, 7.498, 20.964], [4.12, 11.003, 18.856], [8.552, 11.061, 18.967], [1.554, 9.249, 22.976], [7.875, 2.485, 18.817], [2.704, 7.498, 22.553], [6.068, 3.763, 18.316], [6.49, 3.996, 21.156], [0.742, 1.641, 14.129], [6.205, 2.491, 16.636], [2.566, 3.902, 18.991], [1.24, 3.996, 21.156], [6.812, 5.744, 22.976], [6.183, 9.193, 14.742], [5.296, 9.313, 19.335], [5.281, 2.162, 19.366], [2.706, 3.996, 22.55], [5.808, 8.341, 16.492], [10.339, 1.974, 19.393], [1.233, 7.498, 21.163], [2.836, 7.628, 15.377], [1.231, 10.999, 21.162], [9.583, 7.677, 18.687], [2.702, 10.999, 22.553], [9.247, 9.248, 22.919], [6.068, 5.781, 19.281], [1.27, 8.804, 15.581], [3.997, 2.249, 22.925], [3.962, 3.995, 20.967], [4.391, 6.61, 15.899], [6.482, 7.499, 21.165], [1.56, 5.746, 22.976], [10.618, 9.249, 21.449], [5.373, 5.746, 21.452], [6.337, 5.552, 16.732], [4.17, 4.152, 17.976], [7.894, 8.922, 18.774], [9.203, 10.999, 20.962], [8.025, 6.839, 17.379], [2.526, 1.777, 18.821], [6.807, 9.247, 22.979], [10.422, 9.407, 19.415], [8.194, 8.991, 14.514], [1.554, 2.252, 22.977], [2.207, 5.762, 19.566], [6.136, 7.736, 18.399], [2.574, 9.628, 19.086], [4.0, 5.747, 22.921], [9.247, 2.243, 22.922], [9.882, 7.824, 15.362], [3.995, 4.784, 15.386], [4.11, 7.152, 17.905], [0.59, 0.596, 13.641], [5.933, 1.268, 16.427], [9.01, 8.002, 14.458], [8.855, 7.158, 13.501], [0.857, 9.822, 14.024], [6.672, 0.531, 15.692], [1.803, 10.352, 16.644], [7.55, 5.678, 17.096], [4.483, 2.417, 14.06]]}, "run_times": ["melt and quench of 2 cells with the learned potential PET-MAD, 64 runs (156 atoms): 2,138 to 4,787 s each on 4 vCPUs (AMD EPYC, Intel Xeon).", "r²SCAN relaxation, 121 runs (156 atoms): 128 to 679 s each on 16 vCPUs (AMD EPYC, Intel Xeon).", "HSE06 single point, 3 runs (156 atoms): 426 to 552 s each on 16 vCPUs (AMD EPYC)."]}